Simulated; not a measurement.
{"formula": "K2PuZrTe4", "space_group": "P2/m", "property": "electric field gradients and quadrupole couplings", "method": {"name": "r²SCAN+rVV10", "program": "dft", "known_error": "In our tests on 74 crystals, none a known magnet or with a U, 83 quadrupole couplings lay typically 10% from the measured ones, but small ones can be far off, and in four salts with nearly degenerate d orbitals Fe's Mössbauer splittings were mostly 1.6 to 3 times too large."}, "notes": ["The gradients are for atoms at rest. Vzz is the tensor's principal value of largest size. A coupling is the size of eQVzz/h, for the isotope's tabulated quadrupole moment Q (Stone, IAEA, INDC(NDS)-0833, 2021). A site's number counts its element's sites in the structure's order.", "Spin–orbit coupling is left out, which can move the gradients at and beside Pu and Te. In our tests it moved some heavy elements' by next to nothing, and Bi's in Bi₂Se₃ by over half.", "The gradients are those of the magnetic state, whose order, uneven filling of the orbitals or slight distortion can give a site a gradient or an asymmetry that the structure's symmetry forbids. Where it makes a site's atoms differ, the largest is given. An NQR line leaves out the hyperfine field of that order, which would split it.", "The remaining notes are on the crystal's structure and ground state.", "A partly filled 5f shell has several states in r²SCAN, and a calculation can end in one that is up to 0.1 eV per atom above the lowest, with another gap and another ranking of the magnetic orders. In our tests, r²SCAN's volumes for metals with moments on plutonium ran from 6% too small to 10% too large.", "The ground state's moments on plutonium are the spins alone, without the orbital moments that spin–orbit coupling brings. The real moments on plutonium, and their order, may be quite different, and in many such metals they vanish.", "DFT can miss strong correlation in the 5f bands of plutonium, so the real states at the Fermi level may be quite different.", "r²SCAN+rVV10 can give a metal moments that are too large, or that the real one lacks, and can choose the wrong order."], "caution": "Some of these results are doubtful; see the notes after them.", "values": {"sites": {"K1": {"Vzz_1e21_V_per_m2": -0.94, "asymmetry": 0.38, "Vzz_axis": "at 43° to its shortest bond (to Te)", "isotope": "39K", "quadrupole_coupling_size_MHz": 1.37, "highest_NQR_line_MHz": 0.702}, "K2": {"Vzz_1e21_V_per_m2": -1.12, "asymmetry": 0.31, "Vzz_axis": "at 45° to its shortest bond (to Te)", "isotope": "39K", "quadrupole_coupling_size_MHz": 1.64, "highest_NQR_line_MHz": 0.831}, "Pu": {"Vzz_1e21_V_per_m2": null}, "Zr": {"Vzz_1e21_V_per_m2": -2.67, "asymmetry": 0.15, "isotope": "91Zr", "quadrupole_coupling_size_MHz": 11.3, "highest_NQR_line_MHz": 3.39}, "Te1": {"Vzz_1e21_V_per_m2": 9.8, "asymmetry": 0.07}, "Te2": {"Vzz_1e21_V_per_m2": -10.8, "asymmetry": 0.32}}}, "structure": {"cell": {"a": 7.579, "b": 4.359, "c": 8.56, "beta": 106.89}, "sites": [["K", "1a", 0, 0, 0], ["K", "1e", 0.5, 0.5, 0], ["Pu", "1f", 0, 0.5, 0.5], ["Zr", "1g", 0.5, 0, 0.5], ["Te", "2m", 0.2545, 0, 0.7148], ["Te", "2n", 0.2793, 0.5, 0.2933]], "relaxed_in": "r²SCAN+rVV10", "starting_structure": "a calculated one from the Alexandria database"}, "ground_state": {"method": "r²SCAN+rVV10", "program": "dft", "energy_above_hull_meV_per_atom": 16, "magnetic_order": "antiferromagnetic", "kind_of_order_is_decided_in_this_method": false}, "notes_on_the_results": {"notes": ["In 10²¹ V/m², Vzz comes out as −19.3 (asymmetry 0.02) at Pu. That isn't given as a value, since the f shell may be partly filled, and this calculation can't be relied on for which of its orbitals are filled.", "At Zr, Te1 and Te2, a coarser mesh of k-points may change the gradient by up to a quarter, or by 0.04 × 10²¹ V/m² where it is small.", "The remaining notes are on the crystal's structure and ground state.", "The magnetic order is undecided, since the lowest states are too close to rank with confidence."]}, "run_times": {"this_property": ["r²SCAN+rVV10 single point with electric field gradients, 2 runs (16 atoms, spin-polarised): 2.8 min (168 k-points) and 4.3 min (336 k-points) on 16 vCPUs (Intel Xeon)."]}}